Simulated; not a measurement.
{"formula": "CaFeSbO5", "space_group": "C2/c", "property": "dielectric response", "method": {"name": "r²SCAN+U (U = 2.5 eV on Fe) finite displacements for the vibrations and the Born charges, by forces and Berry phases, and HSE06 perturbation theory for the electronic permittivity, at 0 K, in its magnetic order", "program": "dft", "known_error": "In our tests of this method on magnetic insulators in which HSE06 gave a value, most of them with a U, the electronic permittivity was typically 5% from the measured one (12 crystals, whose mean errors reached 10%), and the static one typically 7% (15, many measured at room temperature, whose mean errors reached 21%)."}, "notes": ["Perturbation theory here doesn't take r²SCAN with spin, so the electronic permittivity is HSE06's, on the same structure.", "The indices and the reflectance, at normal incidence, hold well below the gap and above the vibrations, and the polarisability is by Clausius and Mossotti's relation. A single permittivity is a mean over directions, and the single index and the reflectance follow from the mean electronic permittivity. The principal indices are listed lowest first, and the birefringence is their spread.", "Tensors have x along a and y in the plane of a and b, and a Born tensor is that of the atom at its site's listed position, with a row for each direction of the field. An element's sites are numbered in the structure's order.", "The listed frequencies are harmonic, at Γ and transverse, with each degenerate set given once. Stability away from Γ wasn't calculated.", "The values leave out spin–orbit coupling.", "The remaining notes are on the crystal's structure and ground state.", "In our tests on oxides, the gap in r²SCAN with a U missed measured ones by 0.5 eV on average, and was about as often too wide as too narrow.", "r²SCAN+U can choose the wrong magnetic order, or give one to a crystal that really has none."], "values": {"static_permittivity": 13.1, "electronic_permittivity": 3.7, "ionic_permittivity": 9.4, "refractive_index": 1.92, "principal_refractive_indices": [1.867, 1.926, 1.973], "birefringence": 0.105, "reflectance_below_the_gap": 0.1, "electronic_polarisability_Å3_per_formula_unit": 11.8, "static_permittivity_tensor": [[11.1, 0, -2.8], [0, 10.5, 0], [-2.8, 0, 17.6]], "electronic_permittivity_tensor": [[3.57, 0, 0.11], [0, 3.89, 0], [0.11, 0, 3.62]], "born_charges_e": [{"site": "Ca", "mean": 2.49, "tensor": [[2.51, 0, 0.16], [0, 2.74, 0], [0.08, 0, 2.23]]}, {"site": "Fe", "mean": 2.87, "tensor": [[2.53, 0, 0.41], [0, 3.32, 0], [-0.22, 0, 2.76]]}, {"site": "Sb", "mean": 5.12, "tensor": [[4.95, 0.4, -0.35], [0.63, 5.09, -0.14], [0.6, 0.03, 5.33]]}, {"site": "O1", "mean": -2.18, "tensor": [[-1.7, 0, 0.71], [0, -1.99, 0], [0.57, 0, -2.84]]}, {"site": "O2", "mean": -2.07, "tensor": [[-1.82, 0.38, 0.23], [0.42, -2.48, -0.65], [0.16, -0.6, -1.92]]}, {"site": "O3", "mean": -2.08, "tensor": [[-2.33, -0.63, -0.69], [-0.63, -2.09, -0.41], [-0.68, -0.4, -1.82]]}], "infrared_active_frequencies_cm-1": [83, 119, 137, 184, 210, 225, 227, 237, 267, 271, 280, 286, 309, 383, 414, 437, 454, 459, 475, 633, 669, 694, 750, 787], "permittivity_that_each_adds": [3.17, 0.01, 0.03, 0.4, 0.08, 0.69, 0.5, 0.09, 0.76, 0.16, 0.05, 0.35, 0.96, 0.24, 0.06, 0.14, 0.04, 0.31, 0.33, 0.32, 0.33, 0.35, 0.04, 0.0], "other_optical_frequencies_cm-1": [48, 109, 128, 134, 194, 222, 224, 247, 295, 309, 350, 418, 421, 440, 477, 496, 609, 637, 640, 787, 817], "highest_polar_longitudinal_frequency_cm-1": 812}, "structure": {"cell": {"a": 6.744, "b": 9.213, "c": 7.348, "beta": 113.82}, "sites": [["Ca", "4e", 0, 0.3315, 0.25], ["Fe", "4e", 0, 0.6838, 0.25], ["Sb", "4a", 0, 0, 0], ["O", "4e", 0, 0.078, 0.25], ["O", "8f", 0.106, 0.1984, 0.6019], ["O", "8f", 0.1929, 0.4495, 0.9229]], "relaxed_in": "r²SCAN+U (U = 2.5 eV on Fe)", "starting_structure": "a calculated one from the Alexandria database"}, "ground_state": {"method": "r²SCAN+U", "program": "dft", "energy_above_hull_meV_per_atom": 42, "magnetic_order": "antiferromagnetic"}, "notes_on_the_results": {"notes": ["Of the 9.40 that the ions add to the mean permittivity, 3.17 comes from the vibration at 83 cm⁻¹ (kinetic energy 79% Ca and 12% Sb), 0.96 from that at 309 cm⁻¹ (69% O and 21% Sb) and 0.76 from that at 267 cm⁻¹ (74% O and 19% Sb). The polar vibrations' mean frequency, weighted by what each adds and taken over inverse squares, is 133 cm⁻¹.", "The lowest optical vibration's kinetic energy is 50% Ca and 47% O, and the highest one's 95% O.", "The structure's symmetry forbids piezoelectricity.", "For comparison, the crystal was relaxed again and calculated wholly in PBEsol, with a U of 3.5 eV on Fe. Its volume there is 0.1% smaller. Its gap on the k-mesh is then 2.26 eV. That gives a mean electronic permittivity of 4.47 and a static one of 15.4, with the lowest vibration at 37 cm⁻¹. That relaxation, and any run in PBEsol with phonons or Berry phases, count in this record's times, but not in its values."]}, "run_times": {"this_property": ["r²SCAN+U finite-difference Γ-point phonons with their ground state (32 atoms, 40 k-points, spin-polarised): 52 min on 16 vCPUs (Intel Xeon).", "r²SCAN+U single point with Berry-phase polarisation, 24 runs (32 atoms, 80 k-points, spin-polarised): 2.7 to 6.8 min each on 16 vCPUs, summing to 1.9 h.", "r²SCAN+U single point with Berry-phase polarisation (32 atoms, 80 k-points, spin-polarised): 26 s on one H100 GPU.", "HSE06 single point (32 atoms, 12 k-points, spin-polarised): 78 s on 16 vCPUs (AMD EPYC).", "HSE06 DFPT permittivity and Born charges with their ground state (32 atoms, 12 k-points, spin-polarised): 16 min on 32 vCPUs (AMD EPYC).", "PBEsol+U single point (32 atoms, 24 k-points, spin-polarised): 22 s on 4 vCPUs (Intel Xeon 6975P-C).", "PBEsol+U single point (32 atoms, 96 k-points, spin-polarised): 18 s on 16 vCPUs (AMD EPYC).", "PBEsol+U relaxation (32 atoms, 24 k-points, spin-polarised, 5 steps): 24 s on 4 vCPUs (Intel Xeon 6975P-C).", "PBEsol+U single point with band energies (32 atoms, 96 k-points, bands at 70 k-points, spin-polarised): 49 s on 16 vCPUs (Intel Xeon).", "PBEsol+U single point with band energies (32 atoms, 96 k-points, bands at 5 k-points, spin-polarised): 53 s on 4 vCPUs (Intel Xeon Platinum 8488C).", "PBEsol+U DFPT Γ-point phonons, permittivity and Born charges with their ground state (32 atoms, 40 k-points, 48-point k-mesh for the field's response in a reduced basis, spin-polarised): 6.7 min on one H100 GPU.", "Together these used 53 vCPU-hours and 7.1 min of an H100."]}}